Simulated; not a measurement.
{"formula": "Nb2PtGa", "space_group": "P4/mmm", "property": "relaxed structure and formation energy", "method": {"name": "r²SCAN", "program": "dft", "known_error": "On alloys and other crystals with few anions or none in our tests, it missed measured formation enthalpies by 0.05 eV per atom and volumes by 1.5% on average. Its competing phases and elements may have used any of our builds. Put on one zero, their energies agreed within 0.13 meV per atom in nine of ten, but about one magnetic run in fifty ended in another state."}, "notes": ["A learned potential took the relaxation's first steps, and DFT finished it. No distortion of lower symmetry was looked for, except any that an order of spins or orbitals brings, so the crystal may be unstable against one.", "The values with spin–orbit coupling rest on a further run, with no atom moved. All the others leave it out.", "The hull is built from a list of measured and predicted phases of these elements, in the same method. Most of those were relaxed by a learned potential and then loosely by DFT, which in a few left the potential's cell as it was.", "In our tests the cohesive energies of 22 transition metals missed by 0.4 eV per atom on average, and a compound carries its elements' errors in proportion.", "The states at the Fermi level are averaged over about 0.1 eV.", "The formation energy is relative to bcc Nb, fcc Pt and α-Ga.", "Our list of phases has no other structure of this formula, so none was compared."], "values": {"formation_energy_eV_per_atom": -0.513, "energy_above_hull_meV_per_atom": 91, "cohesive_energy_eV_per_atom": 5.86, "band_gap_eV": 0.0, "states_at_fermi_level_per_eV_per_atom": 0.73, "unenhanced_sommerfeld_coefficient_mJ_per_K2_per_mol_of_atoms": 1.72, "density_g_per_cm3": 11.5, "volume_Å3_per_atom": 16.26, "magnetic_order": "none", "formation_energy_with_spin_orbit_eV_per_atom": -0.513, "band_gap_with_spin_orbit_eV": 0.0, "states_at_fermi_level_with_spin_orbit_per_eV_per_atom": 0.69, "dimensions_of_bonding": 3, "is_polar": false, "nearest_neighbours_Å": {"Nb–Nb": 2.76, "Pt–Ga": 2.76}, "neighbours": {"Nb": "4 Nb at 2.76 Å, 4 Pt at 2.89 Å and 4 Ga at 2.89 Å [cuboctahedron]", "Pt": "4 Ga at 2.76 Å and 8 Nb at 2.89 Å [cuboctahedron]", "Ga": "4 Pt at 2.76 Å and 8 Nb at 2.89 Å [cuboctahedron]"}, "shortest_distances_of_other_pairs_Å": {"Pt–Pt": 3.91, "Ga–Ga": 3.91}, "lowest_mixture_of_other_formulas": [{"formula": "Nb3Ga2", "space_group": "P4/mbm", "share_of_atoms": 0.417, "formation_energy_eV_per_atom": -0.449, "structure_is_from": "the Materials Project"}, {"formula": "NbPt", "space_group": "P4/mmm", "share_of_atoms": 0.333, "formation_energy_eV_per_atom": -0.71, "structure_is_by_analogy": true}, {"formula": "NbPtGa", "space_group": "F-43m", "share_of_atoms": 0.25, "formation_energy_eV_per_atom": -0.723, "structure_is_from": "Alexandria"}], "energy_above_that_mixture_meV_per_atom": 91}, "structure": {"cell": {"a": 3.909, "c": 4.256}, "sites": [["Nb", "2e", 0, 0.5, 0.5], ["Pt", "1a", 0, 0, 0], ["Ga", "1c", 0.5, 0.5, 0]], "relaxed_in": "r²SCAN", "before_relaxation": {"source": "a calculated one from the Alexandria database", "space_group": "P4/mmm", "cell": {"a": 3.959, "c": 4.246}, "sites": [["Nb", "2e", 0, 0.5, 0.5], ["Pt", "1a", 0, 0, 0], ["Ga", "1c", 0.5, 0.5, 0]]}}, "notes_on_the_results": {"notes": ["No lower state came from starting with parallel or opposed spins."]}, "run_times": {"relaxation_and_ground_state": ["The learned potential PET-MAD, first guess at the structure, which DFT may not use (4 atoms): 22 s on 4 vCPUs (Intel Xeon).", "r²SCAN single point, 12 runs: from 6 s (4 atoms, 490 k-points, light settings) to 33 s (8 atoms, 256 k-points, spin-polarised, light settings) on 4 vCPUs (Intel Xeon), summing to 3.2 min.", "r²SCAN relaxation (4 atoms, 588 k-points, 4 steps): 7 s on 4 vCPUs (Intel Xeon).", "r²SCAN relaxation (4 atoms, 3,168 k-points, 5 steps): 16 s on 16 vCPUs (Intel Xeon).", "r²SCAN single point with band energies (4 atoms, 686 k-points, bands at 292 k-points): 10 s on 4 vCPUs (Intel Xeon).", "r²SCAN single point with density of states (4 atoms, 2,662 k-points): 16 s on 4 vCPUs (Intel Xeon).", "r²SCAN+SOC single point with density of states (4 atoms, 2,662 k-points): 25 s on 16 vCPUs (Intel Xeon).", "Together these used 27 vCPU-minutes."]}}